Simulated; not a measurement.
{"formula": "SrFeTeO6", "space_group": "P-31c", "property": "band gap and magnetic moments under pressure", "method": {"name": "r²SCAN+U (U = 2.5 eV on Fe), from cells of slightly less and more volume with the shape and atoms relaxed, at 0 K", "program": "dft", "known_error": "In our tests of r²SCAN on nine mostly stiff crystals without moments, the gap's dE/d ln V was on average 1.0 eV from the measured one and its dE/dP 7 meV per GPa, though a soft crystal's error per GPa can be many times that, and those tests say nothing of a magnet's slopes."}, "notes": ["The slopes leave out spin–orbit coupling, which can change them.", "The remaining notes are on the crystal's structure and ground state.", "In our tests on oxides, the gap in r²SCAN with a U missed measured ones by 0.5 eV on average, and was about as often too wide as too narrow.", "r²SCAN+U can choose the wrong magnetic order, or give one to a crystal that really has none."], "caution": "Some of these results are doubtful; see the notes after them.", "structure": {"cell": {"a": 5.146, "c": 10.799}, "sites": [["Sr", "2b", 0, 0, 0], ["Fe", "2c", "1/3", "2/3", 0.25], ["Te", "2d", "2/3", "1/3", 0.25], ["O", "12i", -0.0034, 0.379, 0.1495]], "relaxed_in": "r²SCAN+U (U = 2.5 eV on Fe)", "starting_structure": "a calculated one from the Alexandria database"}, "values": {"gap_slope_with_pressure_meV_per_GPa": 2.0, "gap_slope_with_log_volume_eV": -0.18, "least_direct_gap_slope_with_log_volume_eV": -0.29, "log_moment_slope_with_log_volume": 0.16, "hydrostatic_bulk_modulus_GPa": 92.4}, "ground_state": {"method": "r²SCAN+U", "program": "dft", "energy_above_hull_meV_per_atom": 18, "band_gap_eV": 0.36, "band_gap_with_spin_orbit_eV": 0.36, "magnetic_order": "ferromagnetic", "kind_of_order_is_decided_in_this_method": false}, "notes_on_the_results": {"notes": ["With 1% less and more volume (steps of 0.01 in ln V), and the shape and atoms relaxed, in the same magnetic order, the pressure changes by +0.95 and −0.90 GPa, which is a bulk modulus of 92.4 GPa. Each 1% of volume changes a by 0.19% and c by 0.61%.", "The r²SCAN+U gap changes by +2 meV when squeezed and by −2 meV when stretched, so dE/d ln V is −0.18 eV and dE/dP is 2.0 meV per GPa.", "The least direct gap changes by +3 meV when squeezed and by −3 meV when stretched, so its dE/d ln V is −0.29 eV and its dE/dP is 3.1 meV per GPa.", "The integral of the spin density's size, which is 0.49 μB per atom, changes by −0.16% when squeezed and by +0.16% when stretched, so d ln m/d ln V is 0.16. The net moment doesn't change.", "A slope of under 1 eV in the volume is within the method's error, so even its sign is unsure.", "The remaining notes are on the crystal's structure and ground state.", "The magnetic order is undecided, since the lowest states are too close to rank with confidence.", "The gap depends on the order: in r²SCAN+U and on the same k-points, another state, with opposed spins and no net moment, has a gap that is 0.17 eV wider.", "A distortion to a lower symmetry strains the crystal by up to 2.6% and shifts atoms by up to 0.09 Å, which is averaged out in the structure that is given."]}, "run_times": {"this_property": ["r²SCAN+U relaxation in a fixed cell, 7 runs (18 atoms, 192 k-points, spin-polarised): from 27 s (1 step) to 66 s (6 steps) on 16 vCPUs (Intel Xeon), summing to 5.3 min.", "r²SCAN+U single point with band energies, 3 runs (18 atoms, 192 k-points, bands at 55 k-points, spin-polarised): 27 to 29 s each on 16 vCPUs (Intel Xeon), summing to 84 s.", "Together these used 1.8 vCPU-hours."]}}